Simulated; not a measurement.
{"formula": "ZrFeAl3", "space_group": "Pnma", "property": "orbital make-up of the electronic states", "method": {"name": "r²SCAN, with Löwdin's projections of the states", "program": "our DFT code", "known_error": "In our tests on 61 crystals, our DFT code and VASP agreed within 0.05 eV on a centre and 1 point on a share nine times in ten, but another choice of orbitals often changes a share by 10 to 60% of itself, and typically moves a centre by 0.1 eV, or by 0.3 for an early metal's d and 0.7 for a metal's p."}, "notes": ["Our DFT code projects the states on free atoms' orbitals, made orthogonal by Löwdin's method, and our own script averages over energy, so counts and shares are approximate.", "A shell's centre is the mean energy of the middle 80% of its filled states, over all its element's atoms, and its marks are the means around their 10% and 90% points. Its count includes its share of the bonds, so a formally empty shell has one too.", "Energies are from the Fermi level, and states are counted down to −12 eV, or −17 for Zr 4d and Al 3p. A shell may have gaps between its marks, so its centre is a mean and needn't be a level. Weight in a distant band can pull a mark far out, and the centre too.", "Densities of states are of both spins, and are converged to about 5%, except beside narrow peaks and in dips. Those at the Fermi level are averaged over about 0.1 eV, so beside a steep edge they take in its tail.", "The rest of the states lies in shells that aren't named, such as most elements' outer s, or in no orbital, as between the atoms. Most metals' empty p shells aren't projected on, so their neighbours' counts and shares take in part of that weight.", "The remaining notes are on the crystal's structure and ground state.", "r²SCAN puts the magnetic metals Cr, Fe and Co too low in energy beside many of their compounds, so one that has been made can seem unstable, most of all where that element is among its competing phases.", "r²SCAN can give a metal moments that are too large, or that the real one lacks, and can choose the wrong order."], "structure": {"cell": {"a": 8.164, "b": 3.893, "c": 10.323}, "sites": [["Zr", "4c", 0.2027, 0.25, 0.0129], ["Fe", "4c", 0.1319, 0.25, 0.3605], ["Al", "4c", 0.0452, 0.25, 0.5856], ["Al", "4c", 0.3362, 0.25, 0.7204], ["Al", "4c", 0.4095, 0.25, 0.2936]], "relaxed_in": "r²SCAN", "starting_structure": "a guess, made by putting other elements into a known structure and scaling its cell"}, "values": {"filled_shells": {"Zr 4d": {"electrons_per_atom": 3.1, "centre_eV": -1.99, "lower_mark_eV": -5.0, "upper_mark_eV": -0.4}, "Fe 3d": {"electrons_per_atom": 7.0, "centre_eV": -2.16, "lower_mark_eV": -3.9, "upper_mark_eV": -0.7}, "Al 3p": {"electrons_per_atom": 2.3, "centre_eV": -3.49, "lower_mark_eV": -7.4, "upper_mark_eV": -1.0}}, "states_at_the_fermi_level_per_eV_per_atom": 0.4, "mean_states_per_eV_per_atom_in_ranges_from_the_fermi_level": {"−1.5 to 0 eV": 0.7, "−0.3 to 0 eV": 0.42, "0 to 0.3 eV": 0.42, "0 to 1.5 eV": 0.51}, "shares_at_the_fermi_level_percent": {"Zr 4d": 38, "Fe 3d": 33, "Al 3p": 21, "the rest": 8}, "states_at_the_fermi_level_per_eV_per_atom_of_its_element": {"Zr 4d": 0.76, "Fe 3d": 0.67, "Al 3p": 0.14}}, "ground_state": {"method": "r²SCAN", "program": "our DFT code", "energy_above_hull_meV_per_atom": 144, "magnetic_order": "antiferromagnetic"}, "notes_on_the_results": {"notes": ["Within 1.5 eV of the Fermi level the density of states, per eV and atom and averaged over about 0.1 eV, is highest (0.98) at −1.35 eV. Within 1.5 eV of the Fermi level it is lowest (0.40) at −0.05 eV."]}, "run_times": {"this_property": ["Our DFT code, r²SCAN single point with density of states (40 atoms, 100 k-points, 504-point k-mesh for the density of states, spin-polarised): 4.0 min on 16 vCPUs (AMD EPYC)."]}}